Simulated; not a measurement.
{"formula": "C38H32F2N2Si2", "space_group": "P-1", "property": "orbital make-up of the electronic states", "method": {"name": "r²SCAN+rVV10, with Löwdin's projections of the states", "program": "our DFT code", "known_error": "In our tests on 61 crystals, our DFT code and VASP agreed within 0.05 eV on a centre and 1 point on a share nine times in ten, but another choice of orbitals often changes a share by 10 to 60% of itself, and typically moves a centre by 0.1 eV, or by 0.3 for an early metal's d and 0.7 for a metal's p."}, "notes": ["Our DFT code projects the states on free atoms' orbitals, made orthogonal by Löwdin's method, and our own script averages over energy, so counts and shares are approximate.", "A shell's centre is the mean energy of the middle 80% of its filled states, over all its element's atoms, and its marks are the means around their 10% and 90% points. Its count includes its share of the bonds, so a formally empty shell has one too.", "What a shell has below the lowest energy that is counted, as in the 2s bands of N, O and F, is left out, so its count can be short.", "Energies are from the valence-band top, and states are counted down to −12 eV. A shell may have gaps between its marks, so its centre is a mean and needn't be a level. Weight in a distant band can pull a mark far out, and the centre too.", "The shares of the highest filled and the lowest empty state are means over any states that are degenerate with them. Those within 0.3 eV can differ, since a flatter band nearby can outweigh that state.", "The rest of the states lies in shells that aren't named, such as most elements' outer s, or in no orbital, as between the atoms.", "The remaining notes are on the crystal's structure and ground state.", "In a crystal of molecules, the gap in r²SCAN+rVV10 was typically 35 to 45% narrower than by G₀W₀ in our tests."], "structure": {"cell": {"a": 7.775, "b": 8.803, "c": 11.21, "alpha": 94.01, "beta": 105.1, "gamma": 97.41}, "sites": [["N", "2i", 0.0475, 0.0517, 0.0414], ["H", "2i", 0.0215, 0.5798, 0.2323], ["H", "2i", 0.0204, 0.9516, 0.7423], ["H", "2i", 0.1105, 0.841, 0.1768], ["H", "2i", 0.121, 0.7467, 0.4145], ["H", "2i", 0.1452, 0.4554, 0.6128], ["H", "2i", 0.1353, 0.6836, 0.8374], ["H", "2i", 0.2032, 0.9486, 0.5938], ["H", "2i", 0.3044, 0.7258, 0.9813], ["H", "2i", 0.3289, 0.4526, 0.4658], ["H", "2i", 0.351, 0.6355, 0.8499], ["H", "2i", 0.3321, 0.9973, 0.4119], ["H", "2i", 0.381, 0.5245, 0.1157], ["H", "2i", 0.3499, 0.1534, 0.8962], ["H", "2i", 0.3798, 0.3205, 0.7321], ["H", "2i", 0.461, 0.7551, 0.4219], ["H", "2i", 0.4788, 0.9116, 0.9072], ["Si", "2i", 0.3205, 0.2448, 0.2466], ["C", "2i", -0.0003, 0.2382, 0.8853], ["C", "2i", 0.0169, 0.138, 0.3354], ["C", "2i", 0.0404, 0.7471, 0.4803], ["C", "2i", 0.0505, 0.3835, 0.8549], ["C", "2i", 0.0871, 0.8603, 0.5809], ["C", "2i", 0.0882, 0.1953, 1.0006], ["C", "2i", 0.1089, 0.3654, 0.5356], ["C", "2i", 0.1688, 0.2499, 0.3502], ["C", "2i", 0.1913, 0.4869, 0.9359], ["C", "2i", 0.2122, 0.3643, 0.4513], ["C", "2i", 0.2245, 0.2984, 0.0868], ["C", "2i", 0.2478, 0.6417, 0.8997], ["C", "2i", 0.2757, 0.4424, 0.0514], ["C", "2i", 0.4017, 0.9652, 0.344], ["C", "2i", 0.4173, 0.0619, 0.252], ["C", "2i", 0.4202, 0.1201, 0.8291], ["C", "2i", 0.4372, 0.2146, 0.737], ["C", "2i", 0.4733, 0.8281, 0.3495], ["C", "2i", 0.5073, 0.0164, 0.1654], ["F", "2i", 0.4844, 0.3848, 0.3076]], "relaxed_in": "r²SCAN+rVV10", "starting_structure": "a measured one from the Crystallography Open Database"}, "values": {"filled_shells": {"N 2p": {"electrons_per_atom": 3.1, "centre_eV": -4.13, "lower_mark_eV": -8.2, "upper_mark_eV": 0.0}, "H 1s": {"electrons_per_atom": 0.7, "centre_eV": -5.41, "lower_mark_eV": -9.6, "upper_mark_eV": -2.7}, "Si 3p": {"electrons_per_atom": 1.4, "centre_eV": -4.21, "lower_mark_eV": -8.5, "upper_mark_eV": -1.8}, "C 2p": {"electrons_per_atom": 2.9, "centre_eV": -4.35, "lower_mark_eV": -9.1, "upper_mark_eV": -0.9}, "F 2p": {"electrons_per_atom": 5.6, "centre_eV": -5.27, "lower_mark_eV": -7.4, "upper_mark_eV": -3.7}}, "shares_within_0.3_eV_of_the_valence_band_top_percent": {"C 2p": 55, "N 2p": 33, "H 1s": 3, "Si 3p": 1, "the rest": 8}, "shares_within_0.3_eV_of_the_conduction_band_bottom_percent": {"N 2p": 48, "C 2p": 47, "H 1s": 2, "the rest": 3}, "shares_of_the_highest_filled_state_percent": {"N 2p": 50, "C 2p": 34, "H 1s": 1, "Si 3p": 1, "the rest": 14}, "shares_of_the_lowest_empty_state_percent": {"C 2p": 47, "N 2p": 47, "H 1s": 2, "Si 3p": 1, "the rest": 3}}, "ground_state": {"method": "r²SCAN+rVV10", "program": "our DFT code", "energy_above_hull_meV_per_atom": 215, "magnetic_order": "none"}, "run_times": {"this_property": ["Our DFT code, r²SCAN+rVV10 single point with density of states (76 atoms, 36 k-points, 336-point k-mesh for the density of states): 2.6 min on 16 vCPUs (AMD EPYC)."]}}